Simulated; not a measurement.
{"formula": "RhSeF", "space_group": "P3m1", "property": "piezoelectric response", "method": {"name": "r²SCAN+rVV10, from the Berry phases and stresses of strained cells, the Born charges and the vibrations at Γ, at 0 K, with the response to a field in r²SCAN", "program": "dft", "known_error": "In our tests of r²SCAN on three crystals like wurtzite, d₃₃ was 2 to 20% from the measured one, and a soft crystal's coefficients, or those whose electrons' and atoms' parts largely cancel, can be much further off."}, "notes": ["The coefficients are the independent ones of one domain, in Voigt's notation, with x along a and y in the plane of a and b. e is for a held strain, and d for a free crystal. Both change sign in the inverted crystal."], "caution": "The crystal's structure or ground state is in some doubt; see the notes after the results.", "values": {"largest_longitudinal_e_C_per_m2": 0.44, "largest_longitudinal_d_pC_per_N": 6.2, "largest_shear_d_pC_per_N": 4.3, "size_of_hydrostatic_d_pC_per_N": 9.9, "largest_longitudinal_g_mV_m_per_N": 105, "largest_thickness_coupling_k2_percent": 6.5, "largest_shear_thickness_coupling_k2_percent": 1.2, "largest_clamped_film_e31f_C_per_m2": 0.47, "largest_harvesting_figure_GPa": 2.6, "e_C_per_m2": {"e15": 0.08, "e22": 0.13, "e31": -0.63, "e33": -0.44}, "d_pC_per_N": {"d15": 2.6, "d22": 0.8, "d31": -1.9, "d33": -6.2}, "elastic_constants_GPa": {"C11": 169, "C12": 56.8, "C13": 33.1, "C33": 50.5, "C44": 22.6, "C14": -14.6}}, "structure": {"cell": {"a": 3.394, "c": 4.834}, "sites": [["Rh", "1a", 0, 0, 0], ["Se", "1b", "1/3", "2/3", 0.2677], ["F", "1c", "2/3", "1/3", 0.7602]], "relaxed_in": "r²SCAN+rVV10", "starting_structure": "a calculated one from the Open Quantum Materials Database"}, "ground_state": {"method": "r²SCAN+rVV10", "program": "dft", "energy_above_hull_meV_per_atom": 0, "magnetic_order": "none"}, "notes_on_the_results": {"notes": ["The longitudinal e is largest in size along c, at −0.44 C/m². Of that, +0.27 comes from the electrons with the atoms held, and −0.71 from the atoms' shifts, to which the vibration at 277 cm⁻¹ (67% F and 31% Se, by kinetic energy) gives −0.90.", "A plate's most nearly longitudinal thickness vibration has a coupling k² of up to 6.5%, with the plate's normal along c. Along it, the static permittivity with the cell held is 6.1, and the stiffness against stretching is 50 GPa. A shear thickness vibration's k² is up to 1.2%, with the normal along (x, y, z) = (0.00, 0.38, 0.92). Its motion is along (x, y, z) = (0.00, −0.65, 0.76), with an e of 0.16 C/m² in size and a stiffness at zero field of 28.2 GPa. The static permittivity along that normal is 8.2.", "In a film that its substrate holds in the plane, the transverse coefficient e₃₁,f, which is the charge on its faces for a stretch in the plane, is up to 0.47 C/m² in size, with the film's normal along (x, y, z) = (0.00, 0.64, 0.77). With that normal, e₃₁,f is −0.47 C/m² for a stretch along (x, y, z) = (1.00, 0.00, 0.00), against −0.29 for one across that. Of the −0.47, −0.96 comes from the electrons with the atoms held, and +0.49 from the atoms' shifts, to which the vibration at 213 cm⁻¹ (77% F and 23% Se, by kinetic energy) gives +0.97. The harvesting figure e₃₁,f²/ε is up to 2.6 GPa, with the normal along (x, y, z) = (0.00, 0.33, 0.95), where e₃₁,f is 0.42 C/m² in size and the film's relative permittivity is 7.9.", "In size, the largest longitudinal d is 6.2 pC/N, along c. The largest voltage coefficient g of a plate with electrodes on its faces, which is d over the free crystal's permittivity, both along its normal, is 105 mV m/N, along c. The largest shear coefficient of any cut is 4.3 pC/N in size, with the field along (x, y, z) = (0.00, 0.55, 0.84), and the shear in a plane that contains the field. The hydrostatic coefficient, which is the polarisation that an equal pressure on all sides gives, is 9.9 pC/N in size. For a field along the polar axis, in whichever sense gives the larger result, the least of the three principal strain coefficients is 1.9 pC/N, so the crystal swells in every direction.", "The remaining notes are on the crystal's structure and ground state.", "In our tests on compounds of Rh, Ir, Pd, Pt or Au with oxygen or a halogen, so narrow a gap in r²SCAN+rVV10 was typically 45 to 65% narrower than HSE06's, which may itself be too wide."]}, "run_times": {"this_property": ["r²SCAN+rVV10 finite-difference Γ-point phonons with their ground state (3 atoms, 384 k-points): 22 s on 4 vCPUs (AMD EPYC).", "r²SCAN DFPT permittivity and Born charges with their ground state (3 atoms, 384 k-points, further k-points of its own for the field's response): 13 s on 4 vCPUs (AMD EPYC).", "r²SCAN+rVV10 single point with Berry-phase polarisation, 5 runs (3 atoms, 700 k-points): 8 to 12 s each on 4 vCPUs (AMD EPYC), summing to 55 s.", "Together these used 6.0 vCPU-minutes."]}}